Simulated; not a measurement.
{"formula": "BaRh2", "space_group": "Fd-3m", "property": "magnetic ground state among collinear orders", "method": {"name": "r²SCAN", "program": "dft", "known_error": "On metals with no moment on V to Ni or in an f shell in our tests, it told rightly whether a magnet has a net moment or is an antiferromagnet in 4 of 7, gave moments to 7 of 18 that have no magnetic order, and made weak magnets' moments several times too large. Its competing phases and elements may have used one too. Put on one zero, their energies agreed within 0.13 meV per atom in nine of ten, but about one magnetic run in fifty ended in another state."}, "notes": ["The moments are spins alone, and a site's is that within a sphere whose radius is about 0.4 of its atom's shortest bond.", "A real form can lie above another if it is made at high pressure or temperature. DFT can also misrank two forms, as r²SCAN puts rutile above anatase, and hcp Co above bcc."], "caution": "Some of these results are doubtful; see the notes after them.", "structure": {"origin_choice": 2, "cell": {"a": 7.859}, "sites": [["Ba", "8a", 0.125, 0.125, 0.125], ["Rh", "16d", 0.5, 0.5, 0.5]], "relaxed_in": "r²SCAN", "starting_structure": "a calculated one from the Materials Project"}, "values": {"magnetic_order": "ferromagnetic", "kind_of_order_is_decided_in_this_method": true, "net_moment_μB_per_formula_unit": 0.52, "magnetisation_T": 0.1, "site_moments_μB": {"Rh": 0.28}, "spin_polarisation_at_fermi_level_percent": -34, "list_of_orders": [{"order": "parallel spins", "energy_meV_per_magnetic_atom": 0}, {"order": "no moments", "energy_meV_per_magnetic_atom": 3.5}]}, "ground_state": {"method": "r²SCAN", "program": "dft", "energy_above_hull_meV_per_atom": 42}, "notes_on_the_results": {"notes": ["By their coarse meshes of k-points, the list's energies can be several meV off.", "The polarisation is averaged over about 0.1 eV, and is negative since it favours the minority spin.", "The crystal lies 42 meV per atom above another structure of this formula, one from our own calculations in space group P4_332.", "DFT often gives a metal weak moments that the real one lacks, so this one's may not be real.", "This is the lowest state found from seven collinear starts. The list's distances and energies, per Rh, are from rougher runs with fewer k-points, on the structure relaxed from parallel spins. With the full k-points, and relaxed only where that promised a gain, the best other state lies 8.9 meV per Rh higher."]}}